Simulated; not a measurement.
{"formula": "La4Ir2Ge", "space_group": "I-42d", "property": "relaxed structure and formation energy", "method": {"name": "r²SCAN", "program": "our DFT code", "known_error": "On alloys and other crystals with few anions or none in our tests, it missed measured formation enthalpies by 0.05 eV per atom and volumes by 1.5% on average. Its competing phases and elements may have used any of our builds. Put on one zero, their energies agreed within 0.13 meV per atom in nine of ten, but about one magnetic run in fifty ended in another state."}, "notes": ["A learned potential took the relaxation's first steps, and DFT finished it. No distortion of lower symmetry was looked for, except any that an order of spins or orbitals brings, so the crystal may be unstable against one.", "The values with spin–orbit coupling rest on a further run, with no atom moved. All the others leave it out. In our tests on six compounds, our DFT code and VASP differed by 0.01 eV per atom on average in the coupling's effect on the formation energy.", "The hull is built from a list of measured and predicted phases of these elements, in the same method. Most of those were relaxed by a learned potential and then loosely by DFT, which in a few left the potential's cell as it was.", "In our tests the cohesive energies of 22 transition metals missed by 0.4 eV per atom on average, and a compound carries its elements' errors in proportion.", "The states at the Fermi level are averaged over about 0.1 eV.", "The formation energy is relative to double hcp La, fcc Ir and diamond Ge.", "Our list of phases has no other structure of this formula, so none was compared."], "structure": {"cell": {"a": 9.262, "c": 8.891}, "sites": [["La", "16e", 0.0566, 0.1854, 0.323], ["Ir", "8d", 0.3836, 0.25, 0.125], ["Ge", "4a", 0, 0, 0]], "relaxed_in": "r²SCAN", "before_relaxation": {"source": "a calculated one from the Alexandria database", "space_group": "I-42d", "cell": {"a": 9.253, "c": 8.944}, "sites": [["La", "16e", 0.0587, 0.1844, 0.3216], ["Ir", "8d", 0.3822, 0.25, 0.125], ["Ge", "4a", 0, 0, 0]]}}, "values": {"formation_energy_eV_per_atom": -0.769, "energy_above_hull_meV_per_atom": 66, "cohesive_energy_eV_per_atom": 5.6, "band_gap_eV": 0.0, "states_at_fermi_level_per_eV_per_atom": 0.8, "unenhanced_sommerfeld_coefficient_mJ_per_K2_per_mol_of_atoms": 1.88, "density_g_per_cm3": 8.82, "volume_Å3_per_atom": 27.24, "magnetic_order": "none", "formation_energy_with_spin_orbit_eV_per_atom": -0.745, "band_gap_with_spin_orbit_eV": 0.0, "states_at_fermi_level_with_spin_orbit_per_eV_per_atom": 0.74, "dimensions_of_bonding": 3, "is_polar": false, "nearest_neighbours_Å": {"La–Ir": 2.81, "La–Ge": 3.03}, "neighbours": {"La": "4 Ir (2 at 2.81 to 2.95 and 2 at 3.35 to 3.55 Å), 2 Ge at 3.03 and 3.39 Å and 7 La at 3.59 to 4.04 Å", "Ir": "8 La (4 at 2.81 to 2.95 and 4 at 3.35 to 3.55 Å)", "Ge": "8 La (4 at 3.03 and 4 at 3.39 Å)"}, "lowest_mixture_of_other_formulas": [{"formula": "La5IrGe2", "space_group": "Pnma", "share_of_atoms": 0.571, "formation_energy_eV_per_atom": -0.861, "structure_is_by_analogy": true}, {"formula": "LaIr", "space_group": "P6_3/mmc", "share_of_atoms": 0.429, "formation_energy_eV_per_atom": -0.8, "structure_is_from": "Alexandria"}], "energy_above_that_mixture_meV_per_atom": 66}, "notes_on_the_results": {"notes": ["No lower state came from starting with parallel or opposed spins."]}, "run_times": {"relaxation_and_ground_state": ["The learned potential PET-MAD, first guess at the structure, which DFT may not use (14 atoms): 12 s on 4 vCPUs (AMD EPYC).", "Our DFT code, r²SCAN single point, 6 runs (14 atoms): from 34 s (5×5×5 k-mesh, light settings) to 88 s (5×5×5 k-mesh, spin-polarised, light settings) on 4 vCPUs (Intel Xeon), summing to 6.5 min.", "Our DFT code, r²SCAN single point, 5 runs (14 atoms, 5×5×5 k-mesh, spin-polarised, light settings): 10 to 30 s each on 16 vCPUs, summing to 1.7 min.", "Our DFT code, r²SCAN relaxation (14 atoms, 5×5×5 k-mesh, 6 steps): 35 s on 16 vCPUs (Intel Xeon).", "Our DFT code, r²SCAN single point with band energies (14 atoms, 5×5×5 k-mesh, bands at 71 k-points): 28 s on 16 vCPUs (Intel Xeon).", "Our DFT code, r²SCAN single point with density of states (14 atoms, 4×4×4 k-mesh, 8×8×8 k-mesh for the density of states): 20 s on 16 vCPUs (Intel Xeon).", "Our DFT code, r²SCAN+SOC single point with density of states (14 atoms, 4×4×4 k-mesh, 8×8×8 k-mesh for the density of states): 3.2 min on 16 vCPUs (AMD EPYC).", "Together these used 2.1 vCPU-hours."]}}